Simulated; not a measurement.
{"formula": "MgZnTe2", "space_group": "Pmn2_1", "property": "relaxed structure and formation energy", "method": {"name": "r²SCAN+rVV10", "program": "dft", "known_error": "On compounds with a large volume per atom in our tests, it missed measured formation enthalpies by 0.06 eV per atom and volumes by 1.7% on average. Its competing phases and elements may have used one too. Put on one zero, their energies agreed within 0.13 meV per atom in nine of ten, but about one magnetic run in fifty ended in another state."}, "notes": ["A learned potential took the relaxation's first steps, and DFT finished it. No distortion of lower symmetry was looked for, except any that an order of spins or orbitals brings, so the crystal may be unstable against one.", "The values with spin–orbit coupling rest on a further run, with no atom moved. All the others leave it out.", "The hull is built from a list of measured and predicted phases of these elements, in the same method. Most of those were relaxed by a learned potential and then loosely by DFT, which in a few left the potential's cell as it was.", "A label such as Te1 counts that element's sites, in the structure's order.", "The formation energy is relative to hcp Mg, hcp Zn and trigonal Te.", "The gap in r²SCAN+rVV10 is typically 20 to 30% too narrow, by our tests.", "With spin–orbit coupling a gap in r²SCAN+rVV10 is usually too narrow, so it needn't be nearer the real one than the gap without."], "structure": {"cell": {"a": 4.396, "b": 7.728, "c": 7.226}, "sites": [["Mg", "2a", 0, 0.086, 0], ["Zn", "2a", 0, 0.4233, 0.4981], ["Te", "2a", 0, 0.0997, 0.617], ["Te", "2a", 0, 0.4262, 0.1305]], "relaxed_in": "r²SCAN+rVV10", "before_relaxation": {"source": "a calculated one from the Alexandria database", "space_group": "Pmn2_1", "cell": {"a": 4.465, "b": 7.824, "c": 7.32}, "sites": [["Mg", "2a", 0, 0.0869, 0], ["Zn", "2a", 0, 0.4211, 0.4986], ["Te", "2a", 0, 0.097, 0.6171], ["Te", "2a", 0, 0.4268, 0.1299]]}}, "values": {"formation_energy_eV_per_atom": -0.761, "energy_above_hull_meV_per_atom": 21, "cohesive_energy_eV_per_atom": 2.89, "band_gap_eV": 2.29, "gap_is_direct": true, "least_direct_gap_eV": 2.29, "density_g_per_cm3": 4.67, "volume_Å3_per_atom": 30.69, "magnetic_order": "none", "formation_energy_with_spin_orbit_eV_per_atom": -0.751, "band_gap_with_spin_orbit_eV": 2.04, "least_direct_gap_with_spin_orbit_eV": 2.04, "dimensions_of_bonding": 3, "is_polar": true, "nearest_neighbours_Å": {"Zn–Te": 2.64, "Mg–Te": 2.76}, "neighbours": {"Mg": "4 Te (2 at 2.76, 1 at 2.77 and 1 at 2.79 Å) [MgTe₄ tetrahedron, angles 106 to 113°]", "Zn": "4 Te (1 at 2.64 and 3 at 2.66 Å) [ZnTe₄ tetrahedron]", "Te1": "1 Zn at 2.64 Å and 3 Mg (2 at 2.76 and 1 at 2.77 Å)", "Te2": "3 Zn at 2.66 Å and 1 Mg at 2.79 Å"}, "lowest_mixture_of_other_formulas": [{"formula": "MgTe", "space_group": "P6_3mc", "share_of_atoms": 0.5, "formation_energy_eV_per_atom": -1.029, "structure_is_from": "the Materials Project"}, {"formula": "ZnTe", "space_group": "F-43m", "share_of_atoms": 0.5, "formation_energy_eV_per_atom": -0.534, "structure_is_from": "the Materials Project"}], "energy_above_that_mixture_meV_per_atom": 21}, "notes_on_the_results": {"notes": ["Through its 4 Te, Mg shares corners with 6 Mg (Mg–Te–Mg 106 to 107°) and 6 Zn. Through its 4 Te, Zn shares corners with 6 Mg and 6 Zn (Zn–Te–Zn 111°).", "Another structure of this formula, one from Alexandria in space group I-42d, lies 5 meV per atom below the crystal. That structure has a formation energy of −0.766 eV per atom and 30.5 Å³ per atom, and is listed with 8 atoms in its primitive cell. On its own mesh of k-points, that structure's gap is 2.5 eV in r²SCAN+rVV10.", "No moments survive from a start with parallel spins.", "The band gap is direct, at Γ."]}, "run_times": {"relaxation_and_ground_state": ["The learned potential PET-MAD, first guess at the structure, which DFT may not use (8 atoms): 14 s on 4 vCPUs (AMD EPYC).", "r²SCAN+rVV10 single point, 3 runs (8 atoms): from 10 s (24 k-points) to 21 s (54 k-points, spin-polarised) on 4 vCPUs (AMD EPYC), summing to 50 s.", "r²SCAN+rVV10 relaxation (8 atoms, 54 k-points, 4 steps): 16 s on 4 vCPUs (AMD EPYC).", "r²SCAN+rVV10 single point with band energies, 2 runs (8 atoms, 54 k-points): 12 s (bands at 4 k-points) and 24 s (bands at 68 k-points) on 4 vCPUs (AMD EPYC).", "r²SCAN+rVV10+SOC single point with band energies, 2 runs (8 atoms, 24 k-points): 11 s (with a search for the band edges over many further k-points) and 12 s (bands at 11 k-points) on 16 vCPUs (AMD EPYC).", "Together these used 14 vCPU-minutes."]}}